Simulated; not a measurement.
{"formula": "RbUH2Br8", "space_group": "P-1", "property": "relaxed structure and formation energy", "method": {"name": "r²SCAN+rVV10", "program": "dft", "known_error": "On compounds of Pa to Cm in our tests, with or without rVV10, it missed over 50 measured formation enthalpies by 0.07 to 0.08 eV per atom and 147 volumes by 2.2% on average. Its competing phases and elements may have used any of our builds. Put on one zero, their energies agreed within 0.13 meV per atom in nine of ten, but about one magnetic run in fifty ended in another state."}, "notes": ["A learned potential took the relaxation's first steps, and DFT finished it. No distortion of lower symmetry was looked for, except any that an order of spins or orbitals brings, so the crystal may be unstable against one.", "The values with spin–orbit coupling rest on a further run, with no atom moved and the spins started along c. All the others leave it out. With Pa to Cm we haven't tested the coupling's effect on the formation energy against measurement, and it can differ much between functionals and between programs.", "The hull is built from a list of measured and predicted phases of these elements, in the same method. Most of those were relaxed by a learned potential and then loosely by DFT, which in a few left the potential's cell as it was.", "In our tests the cohesive energies of Th to Cm missed by up to 1 eV per atom.", "A label such as Br1 counts that element's sites, in the structure's order.", "The formation energy is relative to bcc Rb, α-U, H₂ molecules and solid Br₂.", "Our list of phases has no other structure of this formula, so none was compared.", "A partly filled 5f shell has several states in r²SCAN, and a calculation can end in one that is up to 0.1 eV per atom above the lowest, with another gap and another ranking of the magnetic orders.", "The moments on uranium are the spins alone, without the orbital moment, which opposes the spin and is usually as large or larger. The real moments on uranium, and their order, may be quite different, or they may vanish.", "Uranium has no stable isotope, so this crystal is radioactive.", "With spin–orbit coupling a gap in r²SCAN+rVV10 is usually too narrow, so it needn't be nearer the real one than the gap without.", "r²SCAN+rVV10 can choose the wrong magnetic order, or give one to a crystal that really has none."], "caution": "Some of these results are doubtful; see the notes after them.", "structure": {"cell": {"a": 6.761, "b": 6.618, "c": 9.464, "alpha": 80.44, "beta": 75.22, "gamma": 78.32}, "sites": [["Rb", "1a", 0, 0, 0], ["U", "1b", 0, 0, 0.5], ["H", "2i", 0.2897, 0.5538, 0.7293], ["Br", "2i", 0.2571, 0.09, 0.6459], ["Br", "2i", 0.2444, 0.6321, 0.4646], ["Br", "2i", 0.2254, 0.1655, 0.2437], ["Br", "2i", 0.2967, 0.4973, 0.8818]], "relaxed_in": "r²SCAN+rVV10", "before_relaxation": {"source": "a calculated one from the Alexandria database", "space_group": "P-1", "cell": {"a": 7.462, "b": 7.605, "c": 9.69, "alpha": 82.04, "beta": 70.52, "gamma": 76.03}, "sites": [["Rb", "1a", 0, 0, 0], ["U", "1b", 0, 0, 0.5], ["H", "2i", 0.2707, 0.6017, 0.7407], ["Br", "2i", 0.2083, 0.1273, 0.6293], ["Br", "2i", 0.2251, 0.6647, 0.5092], ["Br", "2i", 0.247, 0.0764, 0.2332], ["Br", "2i", 0.293, 0.5594, 0.8868]]}}, "values": {"formation_energy_eV_per_atom": -1.147, "energy_above_hull_meV_per_atom": 22, "cohesive_energy_eV_per_atom": 3.09, "band_gap_eV": 1.57, "gap_is_direct": true, "least_direct_gap_eV": 1.57, "density_g_per_cm3": 4.03, "volume_Å3_per_atom": 33.17, "magnetic_order": "ferromagnetic", "kind_of_order_is_decided_in_this_method": false, "net_moment_μB_per_formula_unit": 1.0, "formation_energy_with_spin_orbit_eV_per_atom": -1.156, "band_gap_with_spin_orbit_eV": 1.35, "dimensions_of_bonding": 2, "is_polar": false, "nearest_neighbours_Å": {"H–Br": 1.44, "U–Br": 2.67, "Rb–Br": 3.38}, "neighbours": {"Rb": "8 Br at 3.38 to 4.05 Å", "U": "6 Br (2 at 2.67, 2 at 2.68 and 2 at 2.70 Å) [UBr₆ octahedron]", "H": "1 Br at 1.44 Å, facing 1 Br at 2.56 Å (Br–H···Br 174°)", "Br1 and Br3": "1 U at 2.68 to 2.70 Å and 1 Rb at 3.38 to 3.48 Å", "Br2": "1 H at 2.56 Å (bonded to another atom) and 1 U at 2.67 Å", "Br4": "1 H at 1.44 Å and 2 Rb at 3.71 and 4.05 Å (Rb–Br–Rb 117°)"}, "lowest_mixture_of_other_formulas": [{"formula": "RbUBr6", "space_group": "C2/c", "share_of_atoms": 0.667, "formation_energy_eV_per_atom": -1.621, "structure_is_by_analogy": true}, {"formula": "HBr", "space_group": "Cmc2_1", "share_of_atoms": 0.333, "formation_energy_eV_per_atom": -0.264, "structure_is_from": "the Materials Project"}], "energy_above_that_mixture_meV_per_atom": 22}, "notes_on_the_results": {"notes": ["Another state ties with parallel spins, which are shown by convention.", "The lowest orders that were compared lie within 1 meV per magnetic atom of each other, so in this method the crystal would order only below about 10 K, if at all, unless other pairs of spins couple more strongly.", "The crystal's relaxation moved far from the starting structure.", "The strongest bonds, judged by their lengths, form layers, and the shortest contact between those is H–Br at 3.32 Å. Between atoms other than H it is Br–Br at 3.71 Å.", "The magnetic order is undecided, since the lowest states are too close to rank with confidence.", "The band gap is direct, at the zone-boundary point k = (0.5, 0, 0.5). Both edges of the gap belong to the majority spin. The valence bands are as high at Γ, to within 0.01 eV. r²SCAN puts the filled 5f levels of uranium too high and the empty ones too low, so the real gap may be much wider than r²SCAN's, as it was by 1.5 to 2 eV in our tests of three dioxides. Here k is in the reciprocal axes of the conventional cell."]}, "run_times": {"relaxation_and_ground_state": ["The learned potential PET-OMat, first guess at the structure, which DFT may not use (12 atoms): 9 s on 4 vCPUs (AMD EPYC).", "r²SCAN+rVV10 single point, 20 runs (spin-polarised): from 6 s (12 atoms, 32 k-points, light settings) to 20 s (12 atoms, 72 k-points, light settings) on 16 vCPUs, summing to 3.8 min.", "r²SCAN+rVV10 single point (12 atoms, 32 k-points, light settings): 21 s on 4 vCPUs (Intel Xeon).", "r²SCAN+rVV10 relaxation, 4 runs (spin-polarised): from 43 s (12 atoms, 32 k-points, 2 steps) to 8.1 min (12 atoms, 3×3×3 k-mesh, 23 steps) on 16 vCPUs, summing to 12 min.", "r²SCAN+rVV10 single point with band energies, 3 runs (12 atoms, spin-polarised): from 9 s (18 k-points, bands at 14 k-points) to 37 s (112 k-points, bands at 45 k-points) on 16 vCPUs (Intel Xeon), summing to 79 s.", "r²SCAN+rVV10+SOC single point with band energies, 2 runs (12 atoms, 18 k-points): 10 s (bands at 14 k-points) and 11 s (with a search for the band edges over many further k-points) on 16 vCPUs (AMD EPYC).", "Together these used 4.7 vCPU-hours."]}}